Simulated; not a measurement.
{"material": "amorphous Sn₆₄W₂₀Al₁₆ oxide", "family": "amorphous oxide semiconductors", "design": {"base": "Sn", "second": "Al", "second_percent": 16, "third": "W", "third_percent": 20, "fourth": null, "fourth_percent": 0}, "nominal_atomic_percent": {"Al": 5.13, "O": 67.95, "Sn": 20.51, "W": 6.41}, "method": "One cell of this glass, which learned potentials quenched from the melt and DFT then relaxed. One cell's values scatter about the glass's. Springs kept the hot anions from pairing. So fast a quench leaves more disorder than a real glass has, and the composition may really crystallise or unmix. VASP then calculated the cells in r²SCAN+rVV10 at one k-point, without spin. A cell counts as relaxed if no force is over 0.15 eV/Å. A learned potential proposes how the ions follow a strain or a field, and directions in which it slides are pinned. That can leave one cell's modulus a fifth too high. The moduli are Voigt's averages, an upper bound. Neighbours are counted within 1.32 times the cation's usual distance to its three nearest anions, and their means are over the cations. The mean bond length averages each kind of bond's median. The formation energy is from the elements' crystals and molecules, whose runs had their own cutoff and k-meshes, with no correction. The electrons' responses are plain r²SCAN's. The spectrum is of independent electrons on a finer mesh, with the empty bands raised by HSE06's shift. Tauc's line is fitted where α is 30,000 to 200,000 per cm, and no gap is given where it ends well below the cells' lowest transitions. The index is at 633 nm, from ε∞ in a finite field, with that spectrum's dispersion.", "check_against_measurements": {"summary": "Against measurements on dense films and bulk glasses of oxides and oxynitrides, this method's mean error, and its root-mean-square error in a change, were: density 1% low and 5% (45 cases); Young's modulus 18% low and 21% (29 cases); index 1% high and 3% (34 cases); dielectric constant κ 3% low and 37% (76 cases); Tauc gap 13% low and 23% (31 cases, and 1 with no value). Over amorphous materials of all sorts, they were 1% high and 2% for 50 bond lengths, and 1% high and 13% for 53 coordination numbers. No formation energy or thermal conductivity was compared.", "properties": {"density": {"bar": "met", "least_change_taken_as_resolved": "12%"}, "Young's modulus": {"bar": "missed, with an error in a change of 21% (23% among films), against a bar of 11% and 64% for predicting no change", "least_change_taken_as_resolved": "26%"}, "refractive index": {"bar": "missed, with an error in a change of 4.1% among films, against a bar of 3.5% and 19% for predicting no change", "least_change_taken_as_resolved": "7%"}, "dielectric constant κ": {"bar": "missed, with an error in a change of 37% (45% among films), against a bar of 15% and 90% for predicting no change", "least_change_taken_as_resolved": "57%"}, "mean bond length": {"bar": "missed, with an error in a change of 2.7% among films, against a bar of 2% and 22% for predicting no change", "least_change_taken_as_resolved": "4%"}, "mean coordination number": {"bar": "missed, with an error in a change of 13% (15% among films), against a bar of 10% and 69% for predicting no change", "least_change_taken_as_resolved": "17%"}}}, "atoms_in_the_cell": {"Al": 6, "O": 69, "Sn": 21, "W": 6}, "density_g_per_cm3": 5.968, "youngs_modulus_gpa": 104.312, "mean_coordination": 5.455, "mean_bond_length_angstrom": 1.984, "formation_energy_ev_per_atom": -2.029, "static_dielectric_constant": 12.674, "refractive_index": 1.969, "tauc_gap_ev": 3.168, "bulk_modulus_gpa": 82.944, "shear_modulus_gpa": 40.418, "electronic_dielectric_constant": 3.709, "hse06_gap_between_levels_at_gamma_ev": 2.813, "failures": [], "structure_from_the_learned_potential": {"cubic_cell_side_angstrom": 11.097, "positions_angstrom": {"Al": [[6.219, 3.413, 2.258], [4.433, 1.117, 4.072], [8.264, 4.684, 3.429], [0.983, 10.556, 8.668], [10.788, 5.083, 10.609], [5.946, 2.539, 8.981]], "O": [[4.591, 2.49, 10.041], [1.122, 10.1, 3.303], [9.176, 1.003, 11.031], [1.973, 2.555, 7.051], [2.256, 9.237, 0.786], [8.734, 5.915, 7.249], [4.288, 8.306, 9.788], [7.6, 5.762, 4.667], [8.729, 0.094, 2.65], [5.056, 4.329, 5.426], [5.42, 4.445, 0.633], [8.112, 3.228, 6.676], [1.324, 9.999, 7.083], [5.322, 4.942, 3.023], [2.656, 8.417, 4.825], [6.846, 9.484, 1.711], [5.242, 2.901, 7.386], [8.771, 7.053, 2.581], [7.733, 4.52, 1.758], [9.793, 7.724, 8.727], [2.259, 4.55, 5.621], [4.869, 0.42, 7.865], [2.966, 5.847, 3.252], [10.05, 2.56, 2.153], [6.197, 9.52, 4.517], [9.832, 2.458, 8.595], [0.4, 7.231, 3.656], [3.821, 10.933, 5.277], [9.058, 5.285, 10.257], [2.457, 4.073, 8.969], [3.237, 2.336, 4.68], [9.937, 5.163, 3.849], [7.078, 3.941, 9.389], [2.427, 7.148, 8.39], [3.873, 6.398, 6.204], [1.611, 1.153, 1.463], [10.671, 7.809, 0.904], [0.946, 0.898, 5.071], [10.918, 5.141, 1.365], [10.794, 10.321, 0.788], [9.062, 8.178, 5.857], [7.111, 1.273, 8.826], [10.895, 4.762, 8.552], [2.793, 10.61, 9.514], [3.369, 6.169, 0.21], [4.534, 10.865, 2.805], [7.039, 2.041, 1.393], [0.942, 1.05, 9.329], [10.178, 10.412, 8.79], [7.327, 3.219, 3.821], [6.408, 6.86, 0.628], [0.385, 6.543, 6.215], [5.31, 7.448, 3.505], [0.757, 6.434, 10.229], [4.627, 5.287, 8.673], [7.256, 9.923, 7.36], [10.783, 3.297, 5.741], [6.254, 7.183, 6.657], [1.333, 3.423, 3.472], [0.917, 8.97, 9.638], [4.46, 8.424, 1.542], [6.706, 7.586, 9.104], [5.599, 10.402, 10.414], [4.506, 9.142, 7.455], [5.958, 1.111, 5.125], [2.746, 3.738, 1.262], [4.833, 2.433, 2.836], [8.279, 9.532, 10.451], [0.362, 3.44, 10.74]], "Sn": [[6.508, 2.94, 5.686], [6.556, 8.668, 10.857], [3.745, 4.177, 10.558], [8.808, 4.197, 8.258], [4.624, 6.415, 1.809], [7.22, 5.14, 11.026], [5.689, 10.473, 6.226], [5.678, 6.21, 5.01], [10.127, 8.954, 10.344], [3.445, 3.85, 3.326], [1.966, 10.184, 5.293], [7.979, 8.024, 7.526], [0.438, 6.751, 8.21], [2.098, 6.565, 4.989], [0.808, 2.866, 8.789], [0.822, 3.093, 1.554], [4.674, 7.175, 8.01], [9.512, 6.34, 5.432], [8.889, 0.727, 9.071], [3.663, 4.183, 7.145], [2.387, 7.728, 10.396]], "W": [[10.443, 6.694, 2.313], [1.249, 10.486, 1.585], [4.417, 10.257, 9.043], [8.713, 1.434, 1.596], [5.489, 9.341, 2.837], [1.226, 2.657, 5.316]]}}, "structure_relaxed_by_dft": {"cubic_cell_side_angstrom": 11.059, "positions_angstrom": {"Al": [[6.104, 3.414, 1.927], [4.469, 1.152, 4.067], [8.148, 4.828, 3.144], [1.072, 10.6, 8.741], [10.755, 5.057, 10.581], [5.942, 2.497, 8.868]], "O": [[4.459, 2.489, 9.757], [1.024, 10.14, 3.355], [9.239, 1.292, 0.277], [2.003, 2.512, 7.054], [2.148, 9.036, 0.917], [8.797, 5.805, 7.284], [4.29, 8.162, 9.629], [7.501, 5.453, 4.729], [8.58, 0.333, 2.865], [5.02, 4.33, 5.256], [5.422, 4.379, 0.4], [8.174, 3.125, 6.557], [1.368, 10.107, 7.126], [5.331, 4.927, 2.806], [2.483, 8.481, 4.777], [6.994, 9.39, 1.792], [5.357, 2.858, 7.213], [8.47, 6.678, 2.562], [7.703, 4.395, 1.46], [9.838, 7.806, 8.578], [2.295, 4.582, 5.682], [4.915, 0.405, 7.879], [2.967, 5.88, 3.229], [10.079, 2.716, 2.348], [6.225, 9.447, 4.591], [9.82, 2.348, 8.67], [0.323, 7.252, 3.488], [3.834, 10.926, 5.244], [9.062, 5.172, 10.149], [2.381, 4.105, 8.971], [3.255, 2.353, 4.719], [9.875, 5.115, 3.758], [7.014, 3.96, 9.21], [2.303, 7.12, 8.273], [3.851, 6.581, 5.918], [1.62, 1.112, 1.489], [10.174, 7.733, 0.824], [0.898, 1.002, 5.071], [10.93, 5.196, 1.36], [10.696, 10.229, 0.86], [8.797, 7.961, 5.743], [7.134, 1.254, 8.919], [10.888, 4.665, 8.488], [2.903, 10.512, 9.573], [3.32, 6.158, 0.211], [4.688, 10.888, 2.813], [6.834, 1.916, 1.259], [1.187, 1.09, 9.488], [10.256, 10.537, 8.907], [7.472, 3.141, 3.514], [6.3, 6.857, 0.707], [0.329, 6.515, 6.1], [5.398, 7.42, 3.502], [0.683, 6.467, 10.17], [4.53, 5.261, 8.467], [7.068, 9.698, 7.52], [10.786, 3.465, 5.804], [6.194, 6.993, 6.85], [1.39, 3.51, 3.507], [0.989, 9.012, 9.667], [4.456, 8.5, 1.623], [7.177, 7.29, 9.434], [5.621, 10.216, 10.449], [4.401, 9.126, 7.355], [6.01, 1.135, 5.083], [2.758, 3.7, 1.294], [4.84, 2.465, 2.838], [8.321, 9.738, 10.394], [0.396, 3.446, 10.76]], "Sn": [[6.611, 3.015, 5.458], [6.744, 8.636, 10.922], [3.664, 4.108, 10.53], [8.798, 4.031, 8.211], [4.548, 6.485, 1.816], [7.149, 5.298, 10.744], [5.691, 10.472, 6.229], [5.689, 6.244, 5.053], [10.136, 8.952, 10.243], [3.526, 3.898, 3.396], [1.947, 10.268, 5.318], [7.94, 7.861, 7.557], [0.36, 6.609, 8.114], [2.041, 6.601, 4.905], [0.807, 2.817, 8.818], [0.841, 3.041, 1.6], [4.34, 7.125, 7.797], [9.419, 6.139, 5.414], [8.849, 0.708, 9.481], [3.643, 3.917, 7.17], [2.363, 7.69, 10.341]], "W": [[10.245, 6.634, 2.268], [1.204, 10.411, 1.626], [4.492, 10.135, 9.024], [8.532, 1.74, 1.9], [5.572, 9.33, 2.874], [1.224, 2.759, 5.3]]}}, "run_times": ["melt and quench on the learned potential PET-MAD-S 1.6 (with VASP's single points, to correct its pressure), 6 runs (98 to 102 atoms): 2,033 to 4,803 s each on 16 vCPUs (AMD EPYC, Intel Xeon).", "r²SCAN+rVV10 relaxation in VASP, 6 runs (98 to 102 atoms): 303 to 3,990 s each on 16 vCPUs (AMD EPYC, Intel Xeon).", "r²SCAN response to a field in VASP, 4 runs (98 to 102 atoms): 1,471 to 3,350 s each on 16 vCPUs (AMD EPYC, Intel Xeon).", "r²SCAN+rVV10 force constants in VASP, 4 runs (98 to 102 atoms): 682 to 744 s each on 16 vCPUs (AMD EPYC, Intel Xeon).", "r²SCAN+rVV10 elastic constants in VASP, 6 runs (98 to 102 atoms): 1,141 to 2,550 s each on 16 vCPUs (AMD EPYC, Intel Xeon).", "HSE06 levels in VASP, 4 runs (98 to 102 atoms): 161 to 425 s each on 16 vCPUs (AMD EPYC, Intel Xeon).", "r²SCAN optical spectrum in VASP, 4 runs (98 to 102 atoms): 1,279 to 2,205 s each on 16 vCPUs (AMD EPYC, Intel Xeon)."]}